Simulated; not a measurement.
{"formula": "KZnPd2F8", "space_group": "P-1", "property": "band gap", "method": {"name": "HSE06, without phonons or spin–orbit coupling", "program": "dft", "known_error": "In our one test on a magnet of a 4d or 5d metal HSE06's gap was about 2 eV wider than the measured one, and in 44 magnetic insulators of 3d metals it missed by 0.7 eV on average."}, "notes": ["The least direct gap is taken within one spin.", "Coordinates of k are in the reciprocal axes of the conventional cell.", "The remaining notes are on the crystal's structure and ground state.", "r²SCAN can choose the wrong magnetic order, or give one to a crystal that really has none."], "caution": "The crystal's structure or ground state is in some doubt; see the notes after the results.", "structure": {"cell": {"a": 4.87, "b": 4.917, "c": 7.39, "alpha": 86.36, "beta": 89.61, "gamma": 84.4}, "sites": [["K", "1a", 0, 0, 0], ["Zn", "1b", 0, 0, 0.5], ["Pd", "2i", 0.4727, 0.4814, 0.2907], ["F", "2i", 0.1473, 0.748, 0.3088], ["F", "2i", 0.1889, 0.7738, 0.7099], ["F", "2i", 0.3184, 0.236, 0.4791], ["F", "2i", 0.3965, 0.2911, 0.9058]], "relaxed_in": "r²SCAN", "starting_structure": "a calculated one from the Alexandria database"}, "values": {"band_gap_eV": 0.58, "gap_type": "indirect", "valence_top_at": "zone-boundary point k = (0, 0.5, 0)", "conduction_bottom_at": "zone-boundary point k = (0.5, 0.5, 0)", "least_direct_gap_eV": 0.65, "least_direct_gap_at": "Γ", "sizes_of_the_largest_moments_within_atomic_spheres_μB": {"Pd": 0.32}}, "ground_state": {"method": "r²SCAN", "program": "dft", "energy_above_hull_meV_per_atom": 92, "band_gap_eV": 0.14, "magnetic_order": "ferromagnetic", "kind_of_order_is_decided_in_this_method": false}, "notes_on_the_results": {"notes": ["Both edges belong to the minority spin.", "The remaining notes are on the crystal's structure and ground state.", "The magnetic order is undecided, since the lowest states are too close to rank with confidence.", "The gap depends on the order: in r²SCAN and on the same k-points, another state, with opposed spins and no net moment, has a gap that is 0.05 eV wider."]}, "run_times": {"this_property": ["HSE06 single point with band energies, 3 runs (12 atoms, 48 k-points, spin-polarised): from 68 s (bands at 6 k-points) to 2.4 min (bands at 7 k-points) on 16 vCPUs (Intel Xeon), summing to 4.9 min.", "PBEsol+U single point, 2 runs (12 atoms, 18 k-points, spin-polarised): 8 to 9 s each on 4 vCPUs (Intel Xeon).", "PBEsol+U search for the lowest filling of the orbitals (12 atoms, 18 k-points, spin-polarised, light settings): 52 s on 4 vCPUs (Intel Xeon).", "Together these used 84 vCPU-minutes."]}}